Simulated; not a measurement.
{"formula": "CsTbP4O12", "space_group": "P2_1", "property": "orbital make-up of the electronic states", "method": {"name": "r²SCAN, with Löwdin's projections of the states", "program": "our DFT code", "known_error": "In our tests on 61 crystals, our DFT code and VASP agreed within 0.05 eV on a centre and 1 point on a share nine times in ten, but another choice of orbitals often changes a share by 10 to 60% of itself, and typically moves a centre by 0.1 eV, or by 0.3 for an early metal's d and 0.7 for a metal's p."}, "notes": ["Our DFT code projects the states on free atoms' orbitals, made orthogonal by Löwdin's method, and our own script averages over energy, so counts and shares are approximate.", "A shell's centre is the mean energy of the middle 80% of its filled states, over all its element's atoms, and its marks are the means around their 10% and 90% points. Its count includes its share of the bonds, so a formally empty shell has one too.", "What a shell has below the lowest energy that is counted, as in the 2s bands of N, O and F, is left out, so its count can be short.", "Energies are from the valence-band top, and states are counted down to −12 eV, or −17 for Cs 5p. A shell may have gaps between its marks, so its centre is a mean and needn't be a level. Weight in a distant band can pull a mark far out, and the centre too.", "The shares of the highest filled and the lowest empty state are means over any states that are degenerate with them. Those within 0.3 eV can differ, since a flatter band nearby can outweigh that state.", "The empty d shell of Cs isn't projected on, so the other atoms' shares take in part of that weight.", "The d shell of Tb is wide enough to take in part of the neighbours' states, so its weight in the filled states can be too high.", "These states are calculated without spin–orbit coupling, which would split Cs 5p.", "The remaining notes are on the crystal's structure and ground state.", "Tb is calculated as trivalent, with its 4f electrons held in the core, so their moment and levels are left out. Its PAW file is pslibrary's, regenerated with an added f projector that was set by agreement with VASP.", "Tb's filled 4f level can really lie above the anions' bands, and narrow the gap greatly.", "The gap in r²SCAN is usually too narrow, unless a real 4f level lies inside it."], "caution": "Some of these results are doubtful; see the notes after them.", "structure": {"cell": {"a": 7.035, "b": 9.087, "c": 8.718, "beta": 100.08}, "sites": [["Cs", "2a", 0.1712, -0.0048, 0.1777], ["Tb", "2a", 0.3006, 0.1597, 0.6971], ["P", "2a", 0.1423, 0.5268, 0.5396], ["P", "2a", 0.1876, 0.5861, 0.2232], ["P", "2a", 0.4177, 0.3875, 0.0667], ["P", "2a", 0.4429, 0.7689, 0.6225], ["O", "2a", 0.0176, 0.1344, 0.8186], ["O", "2a", 0.0461, 0.1041, 0.4966], ["O", "2a", 0.156, 0.3893, 0.6322], ["O", "2a", 0.2187, 0.4916, 0.381], ["O", "2a", 0.2188, 0.4625, 0.0987], ["O", "2a", 0.2931, 0.6393, 0.6346], ["O", "2a", 0.3465, 0.6959, 0.2364], ["O", "2a", 0.3473, 0.9143, 0.5919], ["O", "2a", 0.3691, 0.3142, 0.9143], ["O", "2a", 0.4173, 0.2158, 0.4742], ["O", "2a", 0.4205, 0.9955, 0.905], ["O", "2a", 0.4484, 0.2623, 0.1981]], "relaxed_in": "r²SCAN", "starting_structure": "a measured one from the Crystallography Open Database"}, "values": {"filled_shells": {"Cs 5p": {"electrons_per_atom": 6.0, "centre_eV": -5.47, "lower_mark_eV": -5.9, "upper_mark_eV": -4.3}, "Tb 5d": {"electrons_per_atom": 1.1, "centre_eV": -3.61, "lower_mark_eV": -5.7, "upper_mark_eV": -1.0}, "P 3p": {"electrons_per_atom": 1.1, "centre_eV": -5.53, "lower_mark_eV": -9.9, "upper_mark_eV": -1.7}, "O 2p": {"electrons_per_atom": 5.0, "centre_eV": -2.75, "lower_mark_eV": -6.9, "upper_mark_eV": -0.5}}, "shares_within_0.3_eV_of_the_valence_band_top_percent": {"O 2p": 97, "P 3p": 1, "the rest": 2}, "shares_within_0.3_eV_of_the_conduction_band_bottom_percent": {"O 2p": 3, "Tb 5d": 3, "P 3p": 1, "the rest": 93}, "shares_of_the_highest_filled_state_percent": {"O 2p": 98, "the rest": 1}, "shares_of_the_lowest_empty_state_percent": {"Tb 5d": 2, "O 2p": 2, "the rest": 95}}, "ground_state": {"method": "r²SCAN", "program": "our DFT code", "energy_above_hull_meV_per_atom": 0, "magnetic_order_without_4f_moments": "none"}, "notes_on_the_results": {"notes": ["The highest energy at which Cs 5p holds most of the states is −5.52 eV, with no empty range between that and the next filled states.", "The rest of the states lies in shells that aren't named, such as most elements' outer s, or in no orbital, as between the atoms. At the conduction-band bottom it is so large that the named shells are a poor description. Most metals' empty p shells aren't projected on, so their neighbours' counts and shares take in part of that weight."]}, "run_times": {"this_property": ["Our DFT code, r²SCAN single point with density of states (36 atoms, 36 k-points, 336-point k-mesh for the density of states): 2.9 min on 16 vCPUs (AMD EPYC)."]}}